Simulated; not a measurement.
{"formula": "Cm2Br3", "space_group": "C2/m", "property": "refractive index and optical absorption", "method": {"name": "r²SCAN+rVV10 by independent particles, moved to HSE06's gap, without excitons, local fields, phonons or spin–orbit coupling", "program": "dft", "known_error": "We have no test on magnets, and in our tests on 54 other crystals with direct gaps over 1.2 eV, it missed the refractive index measured below the gap by 3% on average."}, "notes": ["In a magnet one shift for all transitions is crude, and those within an ion's own shell, which colour many such crystals, are missing. If p, d or f levels of Cm form a band edge, spin–orbit coupling mixes them, which can brighten a weak or forbidden transition, though not one that parity forbids. r²SCAN+rVV10 misplaces the f levels of Cm, so the transitions from or to them are unreliable.", "The onsets share the error of HSE06's gap. We have no test on such magnets, and in our tests on four magnetic dioxides of actinides HSE06 missed the measured gap by 0.3 eV on average.", "Coordinates of k are in the reciprocal axes of the conventional cell.", "The remaining notes are on the crystal's structure and ground state.", "Nearly all the compounds of Cm from which the hull is built are copies of like elements' compounds, so a missing competing phase is likelier than usual.", "r²SCAN+rVV10 can choose the wrong magnetic order, or give one to a crystal that really has none."], "caution": "The crystal's structure or ground state is in some doubt; see the notes after the results.", "values": {"refractive_index_at_long_wavelengths": 2.8, "electronic_permittivity": 7.86, "refractive_index_at_589_nm": 2.63, "refractive_index_at_589_nm_by_polarisation": {"at 11° from c": 2.45, "along b": 2.74, "at 39° from a": 2.72}, "birefringence_at_long_wavelengths": 0.388, "birefringence_at_589_nm": 0.289, "abbe_number": null, "onset_of_direct_absorption_at_1_per_μm_eV": 1.2, "onset_above_band_gap_eV": 0.1, "onset_of_direct_absorption_at_10_per_μm_eV": 1.47, "direct_absorption_at_589_nm_per_μm": 19, "efficiency_of_an_ideal_solar_cell_0.5_μm_thick_by_direct_absorption_percent": 29.5}, "structure": {"cell": {"a": 16.273, "b": 3.979, "c": 10.764, "beta": 118.43}, "sites": [["Cm", "4i", 0.0827, 0, 0.4438], ["Cm", "4i", 0.3674, 0, 0.2128], ["Br", "4i", 0.1584, 0, 1.0135], ["Br", "4i", 0.271, 0, 0.381], ["Br", "4i", 0.4504, 0, 0.7794]], "relaxed_in": "r²SCAN+rVV10", "starting_structure": "a guess, made by putting other elements into another crystal's structure, with its cell estimated from like compounds, by learned potentials and a fit to DFT's volumes"}, "ground_state": {"method": "r²SCAN+rVV10", "program": "dft", "energy_above_hull_meV_per_atom": 35, "magnetic_order": "antiferromagnetic"}, "notes_on_the_results": {"notes": ["Every transition is moved up by 0.36 eV, which makes the least direct gap 1.20 eV, as in HSE06. The band gap in HSE06 is 1.11 eV, and without phonons nothing is absorbed between the two.", "The transition across r²SCAN+rVV10's least direct gap, at a point near k = (0, 0.43, 0), is weak: its Kane energy 2|p|²/m is 0.09 eV, as a mean over polarisations. No transition at that point up to 3.0 eV higher has a mean Kane energy of 1 eV.", "The polarisations' onsets lie close together: their spread, from where one reaches 1 per μm to where all do, is 0.01 eV.", "Up to 8 eV, the mean ε₂, smoothed by 0.1 eV, has peaks of 7.9 at 1.6 eV, 6.1 at 2.6 eV, 2.8 at 3.5 eV and 5.4 at 6.5 eV.", "Light of 589 nm lies above the direct gap, so the index there is the real part of a complex one, which we haven't tested and which can change fast with the wavelength. The mean index doesn't rise from 656 nm to 486, where it is 2.82 and 2.16, so it has no Abbe number.", "Sunlight (AM1.5G) offers 44.1 mA/cm² above the band gap of 1.11 eV, of which a film 500 nm thick on a mirror, with no reflection at its front, absorbs 39.5 by direct transitions. With only the radiative loss of a perfect absorber with that gap, a film's efficiency would be 29.5%.", "The remaining notes are on the crystal's structure and ground state.", "The crystal's relaxation moved far from the starting structure.", "The crystal's strongest bonds, judged by their lengths, formed layers before its relaxation, and now form a three-dimensional network.", "At its size, the gap in r²SCAN+rVV10 is typically 20 to 40% too narrow, by our tests, and can be under half the real one."]}, "run_times": {"this_property": ["HSE06 single point with band energies (10 atoms, 24 k-points, bands at 4 k-points, spin-polarised): 5.5 min on 16 vCPUs (Intel Xeon).", "PBEsol+U single point (10 atoms, 12 k-points, spin-polarised): 28 s on 4 vCPUs (Intel Xeon).", "HSE06 single point (10 atoms, 24 k-points, spin-polarised): 3.8 min on 16 vCPUs (Intel Xeon).", "r²SCAN+rVV10 single point with independent-particle optics, 2 runs (10 atoms, 144 k-points, spin-polarised): 3.2 min (1 k-point for the optics, 65 empty bands) and 12 min (102 empty bands, k·p interpolation between the k-points) on 16 vCPUs (Intel Xeon).", "Together these used 6.5 vCPU-hours."]}}